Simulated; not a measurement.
{"formula": "KCeThTe6", "space_group": "Amm2", "property": "band gap", "method": {"name": "HSE06, without phonons or spin–orbit coupling", "program": "dft", "known_error": "In our tests HSE06 gave no result for about one crystal in 500."}, "notes": ["The remaining notes are on the crystal's structure and ground state.", "r²SCAN leaves the 4f electron of trivalent Ce at the Fermi level, which can make an insulator a metal. A partly filled 4f shell has several states in r²SCAN, and a calculation can end in one that is up to 0.1 eV per atom above the lowest.", "r²SCAN+rVV10 can give a metal moments that are too large, or that the real one lacks, and can choose the wrong order."], "caution": "The crystal's structure or ground state is in some doubt; see the notes after the results.", "values": {"band_gap_eV": null}, "structure": {"cell": {"a": 6.068, "b": 4.426, "c": 23.761}, "sites": [["K", "2a", 0, 0, 0], ["Ce", "2a", 0, 0, 0.1806], ["Th", "2b", 0.5, 0, 0.8218], ["Te", "2a", 0, 0, 0.777], ["Te", "2b", 0.5, 0, 0.227], ["Te", "4c", 0.2456, 0, 0.6034], ["Te", "4c", 0.2587, 0, 0.4005]], "relaxed_in": "r²SCAN+rVV10", "starting_structure": "a calculated one, made by putting other elements into a structure from the Materials Project or the Crystallography Open Database and relaxing it with the learned potential PET-OMat"}, "ground_state": {"method": "r²SCAN+rVV10", "program": "dft", "energy_above_hull_meV_per_atom": 23, "band_gap_eV": 0.0, "band_gap_with_spin_orbit_eV": 0.0, "magnetic_order": "antiferromagnetic", "kind_of_order_is_decided_in_this_method": false}, "notes_on_the_results": {"notes": ["HSE06 gave no result. It could not be settled whether the bands cross in HSE06.", "The remaining notes are on the crystal's structure and ground state.", "The magnetic order is undecided, since the lowest states are too close to rank with confidence."]}, "run_times": {"this_property": ["HSE06 single point with band energies, 2 runs (36 atoms, 4 k-points, spin-polarised): 72 min (bands at 3 k-points) and 2.6 h (bands at 7 k-points) on 32 vCPUs (Intel Xeon).", "PBEsol+U single point, with its SCF unconverged, 2 runs (36 atoms, 3 k-points, spin-polarised): 11 to 13 min each on 4 vCPUs (Intel Xeon).", "PBEsol+U single point (36 atoms, 3 k-points, spin-polarised): 28 min on 16 vCPUs (Intel Xeon).", "PBEsol+U single point (36 atoms, 3 k-points, spin-polarised): 2.0 min on 4 vCPUs (Intel Xeon).", "PBEsol+U search for the lowest filling of the orbitals (36 atoms, 3 k-points, spin-polarised, light settings): 13 min on 4 vCPUs (Intel Xeon).", "HSE06 single point with band energies, with its SCF unconverged (36 atoms, 4 k-points, bands at 3 k-points, spin-polarised): 11 min on 32 vCPUs (Intel Xeon).", "HSE06 single point with band energies, unfinished (36 atoms, 4 k-points, bands at 3 k-points, spin-polarised): 10 h on 32 vCPUs (Intel Xeon).", "Together these used 459 vCPU-hours."]}}